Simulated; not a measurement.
{"series": "Permittivity and gap: perovskite SrTiO₃ with n times 1 Zr for Ti, in the lowest arrangement found, stress-free", "what_changes": "the share", "about": "These values are gathered from the members' own records, and the series may have further members that aren't given here. A pair of members is compared in the methods that have both. The methods disagree on it if two put it in opposite orders, each by more than any stated margin, and it's otherwise too close to tell if one is within that margin. Signs are counted likewise. A percentage is null where the mean size is within the margin. Agreement between methods doesn't show that they're right.", "quantities": [{"quantity": "1000 over the mean static permittivity", "methods_and_checks": [{"for": ["n = 0"], "about": "DFT in VASP at 0 K, in small ordered cells, from structures that the learned potential PET-MAD proposed. Each functional has its own relaxations. A ferroelectric cell's permittivity is that of one frozen domain. So a dopant or strain that makes it more polar can lower it here, and yet raise it at room temperature, by bringing the Curie point nearer. No such permittivity has a check against measurements. Of the checks against measurements that bear on such cells, r²SCAN+rVV10 passed 2 and missed 2, as the members' records say. Undoped SrTiO₃ is slightly ferroelectric here in r²SCAN+rVV10 and PBEsol, but not in the LDA, so a change that undoes this can raise its permittivity. The real crystal isn't polar even when cold, because of its ions' quantum motion, which is left out here."}, {"for": ["n = 1 in 8 formula units, Sr₈Ti₇ZrO₂₄", "n = 1 in 4 formula units, Sr₄Ti₃ZrO₁₂"], "about": "DFT in VASP at 0 K, in small ordered cells, from structures that the learned potential PET-MAD proposed. Each functional has its own relaxations. A ferroelectric cell's permittivity is that of one frozen domain. So a dopant or strain that makes it more polar can lower it here, and yet raise it at room temperature, by bringing the Curie point nearer. No such permittivity has a check against measurements. Of the checks against measurements that bear on such cells, r²SCAN+rVV10 passed 2 and missed 3, as the members' records say. It missed the check of changes with doping and alloying. A doped cell is one arrangement in one shape of cell, either of which can decide the sign of a change. Undoped SrTiO₃ is slightly ferroelectric here in r²SCAN+rVV10 and PBEsol, but not in the LDA, so a change that undoes this can raise its permittivity. The real crystal isn't polar even when cold, because of its ions' quantum motion, which is left out here."}], "members": [{"member": "n = 0", "note": "By formal charges, its ions' shifts give a polarisation in µC/cm² of 8.6 in r²SCAN+rVV10, 13.5 in PBEsol and 0 in the LDA. Its own record lists a doubt.", "r²SCAN+rVV10": 1.5, "PBEsol": 3.1, "LDA": 1.5}, {"member": "n = 1 in 8 formula units, Sr₈Ti₇ZrO₂₄", "note": "By formal charges, its ions' shifts give a polarisation in µC/cm² of 15.5 in r²SCAN+rVV10, 18 in PBEsol and 13.9 in the LDA. Its own record lists a doubt.", "r²SCAN+rVV10": 10.2, "PBEsol": 11.4, "LDA": 9.1}, {"member": "n = 1 in 4 formula units, Sr₄Ti₃ZrO₁₂", "note": "By formal charges, its ions' shifts give a polarisation in µC/cm² of 11.4 in r²SCAN+rVV10, 14.5 in PBEsol and 9.9 in the LDA. Its own record lists a doubt.", "r²SCAN+rVV10": 7.2, "PBEsol": 11.1, "LDA": 5.1}], "agreement": {"margin": 0.3, "all methods": {"on_each_member's_sign": {"agree": 3, "disagree": 0}, "on_each_pair's_order": {"agree": 2, "disagree": 0, "too_close_to_tell": 1}}, "PBEsol against r²SCAN+rVV10": {"on_each_member's_sign": {"agree": 3, "disagree": 0}, "on_each_pair's_order": {"agree": 2, "disagree": 0, "too_close_to_tell": 1}, "mean_difference": 2.23, "mean_absolute_difference_as_percent_of_the_mean_size": 35.4, "mean_absolute_difference_in_changes_between_members_as_percent_of_their_mean_size": 31.0}, "LDA against r²SCAN+rVV10": {"on_each_member's_sign": {"agree": 3, "disagree": 0}, "on_each_pair's_order": {"agree": 3, "disagree": 0}, "mean_difference": -1.07, "mean_absolute_difference_as_percent_of_the_mean_size": 16.9, "mean_absolute_difference_in_changes_between_members_as_percent_of_their_mean_size": 24.1}}}, {"quantity": "the permittivity between fields of ±1 MV/cm along the most polarisable axis", "methods_and_checks": [{"for": ["n = 0"], "about": "DFT in VASP at 0 K, in small ordered cells, from structures that the learned potential PET-MAD proposed. Each functional has its own relaxations. Of the checks against measurements that bear on such cells, r²SCAN+rVV10 passed none and missed 1, as the members' records say."}, {"for": ["n = 1 in 8 formula units, Sr₈Ti₇ZrO₂₄", "n = 1 in 4 formula units, Sr₄Ti₃ZrO₁₂"], "about": "DFT in VASP at 0 K, in small ordered cells, from structures that the learned potential PET-MAD proposed. Each functional has its own relaxations. Of the checks against measurements that bear on such cells, r²SCAN+rVV10 passed none and missed 1, as the members' records say. A doped cell is one arrangement in one shape of cell, either of which can decide the sign of a change."}], "members": [{"member": "n = 0", "note": "The field switches it in r²SCAN+rVV10 and PBEsol. Its own record lists a doubt.", "r²SCAN+rVV10": 239.0, "PBEsol": 267.0, "LDA": 195.0}, {"member": "n = 1 in 8 formula units, Sr₈Ti₇ZrO₂₄", "note": "The field switches it in every functional. Its own record lists a doubt.", "r²SCAN+rVV10": 233.0, "PBEsol": 248.0, "LDA": 214.0}, {"member": "n = 1 in 4 formula units, Sr₄Ti₃ZrO₁₂", "note": "The field switches it in every functional. Its own record lists a doubt.", "r²SCAN+rVV10": 163.0, "PBEsol": 193.0, "LDA": 159.0}], "agreement": {"margin": 6.4, "all methods": {"on_each_member's_sign": {"agree": 3, "disagree": 0}, "on_each_pair's_order": {"agree": 2, "disagree": 1}}, "PBEsol against r²SCAN+rVV10": {"on_each_member's_sign": {"agree": 3, "disagree": 0}, "on_each_pair's_order": {"agree": 2, "disagree": 0, "too_close_to_tell": 1}, "mean_difference": 24.3, "mean_absolute_difference_as_percent_of_the_mean_size": 11.5, "mean_absolute_difference_in_changes_between_members_as_percent_of_their_mean_size": 19.7}, "LDA against r²SCAN+rVV10": {"on_each_member's_sign": {"agree": 3, "disagree": 0}, "on_each_pair's_order": {"agree": 2, "disagree": 0, "too_close_to_tell": 1}, "mean_difference": -22.3, "mean_absolute_difference_as_percent_of_the_mean_size": 10.6, "mean_absolute_difference_in_changes_between_members_as_percent_of_their_mean_size": 52.6}}}, {"quantity": "the gap, in eV", "methods_and_checks": [{"for": ["n = 0"], "about": "DFT in VASP at 0 K, in small ordered cells, from structures that the learned potential PET-MAD proposed. Each functional has its own relaxations, but for the hybrids and any G₀W₀, which are on the r²SCAN+rVV10 structures. Of the checks against measurements that bear on such cells, HSE06 passed 1 and missed none, as the members' records say."}, {"for": ["n = 1 in 8 formula units, Sr₈Ti₇ZrO₂₄", "n = 1 in 4 formula units, Sr₄Ti₃ZrO₁₂"], "about": "DFT in VASP at 0 K, in small ordered cells, from structures that the learned potential PET-MAD proposed. Each functional has its own relaxations, but for the hybrids and any G₀W₀, which are on the r²SCAN+rVV10 structures. Of the checks against measurements that bear on such cells, HSE06 passed 1 and missed none, as the members' records say. A doped cell is one arrangement in one shape of cell, either of which can decide the sign of a change."}], "members": [{"member": "n = 0", "note": "Its own record lists a doubt.", "r²SCAN+rVV10": 2.38, "PBEsol": 2.12, "LDA": 1.98, "HSE06": 3.49, "dielectric-dependent hybrid": 3.42}, {"member": "n = 1 in 8 formula units, Sr₈Ti₇ZrO₂₄", "note": "Its own record lists a doubt.", "r²SCAN+rVV10": 2.64, "PBEsol": 2.3, "LDA": 2.19, "HSE06": 3.77, "dielectric-dependent hybrid": 3.81}, {"member": "n = 1 in 4 formula units, Sr₄Ti₃ZrO₁₂", "note": "Its own record lists a doubt.", "r²SCAN+rVV10": 2.55, "PBEsol": 2.27, "LDA": 2.1, "HSE06": 3.69, "dielectric-dependent hybrid": 3.77}], "agreement": {"margin": 0.02, "all methods": {"on_each_member's_sign": {"agree": 3, "disagree": 0}, "on_each_pair's_order": {"agree": 3, "disagree": 0}}, "PBEsol against r²SCAN+rVV10": {"on_each_member's_sign": {"agree": 3, "disagree": 0}, "on_each_pair's_order": {"agree": 3, "disagree": 0}, "mean_difference": -0.293, "mean_absolute_difference_as_percent_of_the_mean_size": 11.6, "mean_absolute_difference_in_changes_between_members_as_percent_of_their_mean_size": 30.8}, "LDA against r²SCAN+rVV10": {"on_each_member's_sign": {"agree": 3, "disagree": 0}, "on_each_pair's_order": {"agree": 3, "disagree": 0}, "mean_difference": -0.433, "mean_absolute_difference_as_percent_of_the_mean_size": 17.2, "mean_absolute_difference_in_changes_between_members_as_percent_of_their_mean_size": 19.2}, "HSE06 against r²SCAN+rVV10": {"on_each_member's_sign": {"agree": 3, "disagree": 0}, "on_each_pair's_order": {"agree": 3, "disagree": 0}, "mean_difference": 1.13, "mean_absolute_difference_as_percent_of_the_mean_size": 44.6, "mean_absolute_difference_in_changes_between_members_as_percent_of_their_mean_size": 11.5}, "dielectric-dependent hybrid against r²SCAN+rVV10": {"on_each_member's_sign": {"agree": 3, "disagree": 0}, "on_each_pair's_order": {"agree": 3, "disagree": 0}, "mean_difference": 1.14, "mean_absolute_difference_as_percent_of_the_mean_size": 45.3, "mean_absolute_difference_in_changes_between_members_as_percent_of_their_mean_size": 69.2}}}]}